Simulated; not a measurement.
{"material": "amorphous La₀.₈Ta₀.₂O₁.₇ on 4H-SiC", "family": "amorphous insulators on GaN and silicon carbide", "design": {"channel": "4H-SiC", "host": "La", "guest": "Ta", "share": 0.2, "nitrogen": 0}, "what": "one periodic stack of amorphous La₀.₈Ta₀.₂O₁.₇ and 4H-SiC(0001), with two interfaces", "formula": "La24Ta6C120H24O63Si120", "method": "Quenched from the melt with the learned potential PET-MAD, and partly relaxed in r²SCAN with the channel's inner planes held. The barriers use this stack's line-up, HSE06 edges for the channel, and dielectric-dependent PBE0 edges for the vibrating glass. The channel is two mirrored halves, whose backs are capped with hydrogen and face each other across a gap.", "check_against_measurements": {"summary": "Barriers for holes were compared with 18 photoemission values from three groups, mostly of simple oxides on GaN. A change of insulator within one group's values was 0.63 eV off, against 1.03 eV for predicting no change, but among the metal oxides alone it was hardly better than predicting no change. Barriers for electrons failed the same check (1.6 eV off, no better than no change), and oxynitrides, the interface's own dipole and the other properties are unchecked.", "properties": {"barrier for holes": {"bar": "missed, with an error in a change of 0.63 eV, where 0.5 was allowed and predicting no change gives 1.03", "least_change_taken_as_resolved": "0.65 eV"}}, "failed": {"barrier for electrons": "an error in a change of 1.63 eV, against a bar of 0.50 and 1.60 for predicting no change"}}, "known_limit": "Against 12 measured cases on GaN and SiC, ten of this method's conduction edges were within about 0.8 eV, as often high as low. MgO's was about 3 eV too low, and that of an oxide of Al and Ti 1.5 eV too high. So a change in the barrier for electrons between insulators was no better than predicting none.", "caveats": ["By our own rule, a cell is partly crystallised if its cations' strongest Bragg peak is over half a perfect crystal's. Glassy ones have 0.15 to 0.4 of it, and some lie between.", "The hybrid's gaps of these glasses can miss those of real films by about 2 eV either way. Silica's is 9.9 eV against a measured 8.9 (Afanas'ev and Stesmans, 2000), and MgO's barriers on GaN are 2.3 eV for holes and 0.1 for electrons, against a measured 1.2 and 2.8 (Supardan and colleagues, 2019)."], "quench_ps": 13.8, "partly_crystallised": false, "strongest_bragg_peak_of_the_cations": 0.446, "barriers_ev": {"electrons": 0.535, "holes": 1.816}, "r2scan_gap_at_one_k_point_ev": 1.475, "largest_force_left_ev_angstrom": 0.381, "structure_from_learned_potential": {"lattice_angstrom": [[9.228, 5.328, 0.0], [-9.228, 5.328, 0.0], [0.0, 0.0, 45.191]], "sites_fractional": [["Si", 0.0064, 0.4994, 0.6073], ["Si", 0.171, 0.831, 0.6054], ["Si", 0.0015, 0.0014, 0.6086], ["Si", 0.1716, 0.3354, 0.6064], ["Si", 0.3373, 0.6681, 0.5985], ["Si", 0.3324, 0.1655, 0.6088], ["Si", 0.506, 0.5097, 0.6079], ["Si", 0.6698, 0.8404, 0.6064], ["Si", 0.4969, 0.9988, 0.6071], ["Si", 0.665, 0.332, 0.6088], ["Si", 0.8381, 0.6674, 0.6094], ["Si", 0.8359, 0.1693, 0.6079], ["C", 0.1671, 0.665, 0.5906], ["C", 0.3337, 0.0015, 0.5925], ["C", 0.1677, 0.1663, 0.5934], ["C", 0.3377, 0.5002, 0.5913], ["C", 0.5036, 0.8375, 0.5911], ["C", 0.4998, 0.3361, 0.5945], ["C", 0.673, 0.6722, 0.5936], ["C", 0.8375, 0.004, 0.593], ["C", 0.6666, 0.1663, 0.5937], ["C", 0.8361, 0.4995, 0.5945], ["C", 0.0026, 0.8341, 0.5939], ["C", 0.0029, 0.3335, 0.5928], ["Si", 0.166, 0.6661, 0.5495], ["Si", 0.3335, 0.0011, 0.5509], ["Si", 0.1665, 0.166, 0.5514], ["Si", 0.3342, 0.4994, 0.5498], ["Si", 0.501, 0.8345, 0.5497], ["Si", 0.4998, 0.3337, 0.5519], ["Si", 0.6683, 0.6675, 0.5514], ["Si", 0.8346, 0.001, 0.5512], ["Si", 0.6666, 0.1669, 0.5515], ["Si", 0.8335, 0.4997, 0.5519], ["Si", 0.9999, 0.8336, 0.5515], ["Si", 0.9998, 0.3329, 0.551], ["C", 0.1667, 0.5, 0.5369], ["C", 0.3333, 0.8333, 0.5369], ["C", 0.1667, 1.0, 0.5369], ["C", 0.3333, 0.3333, 0.5369], ["C", 0.5, 0.6667, 0.5369], ["C", 0.5, 0.1667, 0.5369], ["C", 0.6667, 0.5, 0.5369], ["C", 0.8333, 0.8333, 0.5369], ["C", 0.6667, 1.0, 0.5369], ["C", 0.8333, 0.3333, 0.5369], ["C", 0.0, 0.6667, 0.5369], ["C", 0.0, 0.1667, 0.5369], ["Si", 0.1667, 0.5, 0.495], ["Si", 0.3333, 0.8333, 0.495], ["Si", 0.1667, 1.0, 0.495], ["Si", 0.3333, 0.3333, 0.495], ["Si", 0.5, 0.6667, 0.495], ["Si", 0.5, 0.1667, 0.495], ["Si", 0.6667, 0.5, 0.495], ["Si", 0.8333, 0.8333, 0.495], ["Si", 0.6667, 1.0, 0.495], ["Si", 0.8333, 0.3333, 0.495], ["Si", 0.0, 0.6667, 0.495], ["Si", 0.0, 0.1667, 0.495], ["C", 0.1667, 0.6667, 0.481], ["C", 0.3333, 0.0, 0.481], ["C", 0.1667, 0.1667, 0.481], ["C", 0.3333, 0.5, 0.481], ["C", 0.5, 0.8333, 0.481], ["C", 0.5, 0.3333, 0.481], ["C", 0.6667, 0.6667, 0.481], ["C", 0.8333, 0.0, 0.481], ["C", 0.6667, 0.1667, 0.481], ["C", 0.8333, 0.5, 0.481], ["C", 0.0, 0.8333, 0.481], ["C", 0.0, 0.3333, 0.481], ["Si", 0.1667, 0.6667, 0.4393], ["Si", 0.3333, 0.0, 0.4393], ["Si", 0.1667, 0.1667, 0.4393], ["Si", 0.3333, 0.5, 0.4393], ["Si", 0.5, 0.8333, 0.4393], ["Si", 0.5, 0.3333, 0.4393], ["Si", 0.6667, 0.6667, 0.4393], ["Si", 0.8333, 0.0, 0.4393], ["Si", 0.6667, 0.1667, 0.4393], ["Si", 0.8333, 0.5, 0.4393], ["Si", 0.0, 0.8333, 0.4393], ["Si", 0.0, 0.3333, 0.4393], ["C", 1.0, 0.5, 0.4255], ["C", 0.1667, 0.8333, 0.4255], ["C", 0.0, 0.0, 0.4255], ["C", 0.1667, 0.3333, 0.4255], ["C", 0.3333, 0.6667, 0.4255], ["C", 0.3333, 0.1667, 0.4255], ["C", 0.5, 0.5, 0.4255], ["C", 0.6667, 0.8333, 0.4255], ["C", 0.5, 1.0, 0.4255], ["C", 0.6667, 0.3333, 0.4255], ["C", 0.8333, 0.6667, 0.4255], ["C", 0.8333, 0.1667, 0.4255], ["Si", 1.0, 0.5, 0.3835], ["Si", 0.1667, 0.8333, 0.3835], ["Si", 0.0, 0.0, 0.3835], ["Si", 0.1667, 0.3333, 0.3835], ["Si", 0.3333, 0.6667, 0.3835], ["Si", 0.3333, 0.1667, 0.3835], ["Si", 0.5, 0.5, 0.3835], ["Si", 0.6667, 0.8333, 0.3835], ["Si", 0.5, 1.0, 0.3835], ["Si", 0.6667, 0.3333, 0.3835], ["Si", 0.8333, 0.6667, 0.3835], ["Si", 0.8333, 0.1667, 0.3835], ["C", 0.1667, 0.6667, 0.3696], ["C", 0.3333, 0.0, 0.3696], ["C", 0.1667, 0.1667, 0.3696], ["C", 0.3333, 0.5, 0.3696], ["C", 0.5, 0.8333, 0.3696], ["C", 0.5, 0.3333, 0.3696], ["C", 0.6667, 0.6667, 0.3696], ["C", 0.8333, 0.0, 0.3696], ["C", 0.6667, 0.1667, 0.3696], ["C", 0.8333, 0.5, 0.3696], ["C", 0.0, 0.8333, 0.3696], ["C", 0.0, 0.3333, 0.3696], ["H", 0.1667, 0.6667, 0.3459], ["H", 0.3333, 0.0, 0.3459], ["H", 0.1667, 0.1667, 0.3459], ["H", 0.3333, 0.5, 0.3459], ["H", 0.5, 0.8333, 0.3459], ["H", 0.5, 0.3333, 0.3459], ["H", 0.6667, 0.6667, 0.3459], ["H", 0.8333, 0.0, 0.3459], ["H", 0.6667, 0.1667, 0.3459], ["H", 0.8333, 0.5, 0.3459], ["H", 0.0, 0.8333, 0.3459], ["H", 0.0, 0.3333, 0.3459], ["Si", 0.9969, 0.5069, 0.0012], ["Si", 0.1668, 0.8349, 0.9997], ["Si", 0.0066, 0.0062, 0.9995], ["Si", 0.1672, 0.3386, 0.0007], ["Si", 0.3293, 0.6649, 0.9992], ["Si", 0.336, 0.1693, 0.0032], ["Si", 0.4988, 0.4995, 0.9982], ["Si", 0.6687, 0.8374, 0.9992], ["Si", 0.5001, 0.9976, 0.9988], ["Si", 0.6675, 0.3355, 0.0009], ["Si", 0.8354, 0.6742, 0.9999], ["Si", 0.8363, 0.1705, 0.9972], ["C", 0.1672, 0.6704, 0.0144], ["C", 0.3344, 0.9997, 0.0137], ["C", 0.1687, 0.1718, 0.0147], ["C", 0.3347, 0.502, 0.0139], ["C", 0.4989, 0.8321, 0.0135], ["C", 0.502, 0.3368, 0.0147], ["C", 0.665, 0.6682, 0.0132], ["C", 0.8371, 0.0044, 0.0129], ["C", 0.6676, 0.1663, 0.013], ["C", 0.8308, 0.5044, 0.0149], ["C", 0.0036, 0.8385, 0.0139], ["C", 0.999, 0.337, 0.0135], ["Si", 0.167, 0.6676, 0.0557], ["Si", 0.3336, 0.9999, 0.0557], ["Si", 0.1672, 0.1675, 0.0561], ["Si", 0.3341, 0.5007, 0.0554], ["Si", 0.4998, 0.8329, 0.0552], ["Si", 0.5001, 0.334, 0.056], ["Si", 0.6659, 0.6666, 0.0551], ["Si", 0.834, 0.001, 0.0549], ["Si", 0.6672, 0.1662, 0.055], ["Si", 0.8326, 0.5008, 0.056], ["Si", 0.0005, 0.8341, 0.0556], ["Si", 0.9993, 0.3334, 0.0553], ["C", 0.1667, 0.5, 0.0695], ["C", 0.3333, 0.8333, 0.0695], ["C", 0.1667, 1.0, 0.0695], ["C", 0.3333, 0.3333, 0.0695], ["C", 0.5, 0.6667, 0.0695], ["C", 0.5, 0.1667, 0.0695], ["C", 0.6667, 0.5, 0.0695], ["C", 0.8333, 0.8333, 0.0695], ["C", 0.6667, 1.0, 0.0695], ["C", 0.8333, 0.3333, 0.0695], ["C", 0.0, 0.6667, 0.0695], ["C", 0.0, 0.1667, 0.0695], ["Si", 0.1667, 0.5, 0.1114], ["Si", 0.3333, 0.8333, 0.1114], ["Si", 0.1667, 1.0, 0.1114], ["Si", 0.3333, 0.3333, 0.1114], ["Si", 0.5, 0.6667, 0.1114], ["Si", 0.5, 0.1667, 0.1114], ["Si", 0.6667, 0.5, 0.1114], ["Si", 0.8333, 0.8333, 0.1114], ["Si", 0.6667, 1.0, 0.1114], ["Si", 0.8333, 0.3333, 0.1114], ["Si", 0.0, 0.6667, 0.1114], ["Si", 0.0, 0.1667, 0.1114], ["C", 0.1667, 0.6667, 0.1254], ["C", 0.3333, 0.0, 0.1254], ["C", 0.1667, 0.1667, 0.1254], ["C", 0.3333, 0.5, 0.1254], ["C", 0.5, 0.8333, 0.1254], ["C", 0.5, 0.3333, 0.1254], ["C", 0.6667, 0.6667, 0.1254], ["C", 0.8333, 0.0, 0.1254], ["C", 0.6667, 0.1667, 0.1254], ["C", 0.8333, 0.5, 0.1254], ["C", 0.0, 0.8333, 0.1254], ["C", 0.0, 0.3333, 0.1254], ["Si", 0.1667, 0.6667, 0.1672], ["Si", 0.3333, 0.0, 0.1672], ["Si", 0.1667, 0.1667, 0.1672], ["Si", 0.3333, 0.5, 0.1672], ["Si", 0.5, 0.8333, 0.1672], ["Si", 0.5, 0.3333, 0.1672], ["Si", 0.6667, 0.6667, 0.1672], ["Si", 0.8333, 0.0, 0.1672], ["Si", 0.6667, 0.1667, 0.1672], ["Si", 0.8333, 0.5, 0.1672], ["Si", 0.0, 0.8333, 0.1672], ["Si", 0.0, 0.3333, 0.1672], ["C", 1.0, 0.5, 0.181], ["C", 0.1667, 0.8333, 0.181], ["C", 0.0, 0.0, 0.181], ["C", 0.1667, 0.3333, 0.181], ["C", 0.3333, 0.6667, 0.181], ["C", 0.3333, 0.1667, 0.181], ["C", 0.5, 0.5, 0.181], ["C", 0.6667, 0.8333, 0.181], ["C", 0.5, 1.0, 0.181], ["C", 0.6667, 0.3333, 0.181], ["C", 0.8333, 0.6667, 0.181], ["C", 0.8333, 0.1667, 0.181], ["Si", 1.0, 0.5, 0.2229], ["Si", 0.1667, 0.8333, 0.2229], ["Si", 0.0, 0.0, 0.2229], ["Si", 0.1667, 0.3333, 0.2229], ["Si", 0.3333, 0.6667, 0.2229], ["Si", 0.3333, 0.1667, 0.2229], ["Si", 0.5, 0.5, 0.2229], ["Si", 0.6667, 0.8333, 0.2229], ["Si", 0.5, 1.0, 0.2229], ["Si", 0.6667, 0.3333, 0.2229], ["Si", 0.8333, 0.6667, 0.2229], ["Si", 0.8333, 0.1667, 0.2229], ["C", 0.1667, 0.6667, 0.2368], ["C", 0.3333, 0.0, 0.2368], ["C", 0.1667, 0.1667, 0.2368], ["C", 0.3333, 0.5, 0.2368], ["C", 0.5, 0.8333, 0.2368], ["C", 0.5, 0.3333, 0.2368], ["C", 0.6667, 0.6667, 0.2368], ["C", 0.8333, 0.0, 0.2368], ["C", 0.6667, 0.1667, 0.2368], ["C", 0.8333, 0.5, 0.2368], ["C", 0.0, 0.8333, 0.2368], ["C", 0.0, 0.3333, 0.2368], ["H", 0.1667, 0.6667, 0.2605], ["H", 0.3333, 0.0, 0.2605], ["H", 0.1667, 0.1667, 0.2605], ["H", 0.3333, 0.5, 0.2605], ["H", 0.5, 0.8333, 0.2605], ["H", 0.5, 0.3333, 0.2605], ["H", 0.6667, 0.6667, 0.2605], ["H", 0.8333, 0.0, 0.2605], ["H", 0.6667, 0.1667, 0.2605], ["H", 0.8333, 0.5, 0.2605], ["H", 0.0, 0.8333, 0.2605], ["H", 0.0, 0.3333, 0.2605], ["La", 0.035, 0.2257, 0.6798], ["O", 0.8266, 0.3714, 0.9083], ["O", 0.6827, 0.7253, 0.9133], ["O", 0.1548, 0.9967, 0.9082], ["O", 0.1676, 0.3382, 0.9647], ["La", 0.1514, 0.9404, 0.6747], ["O", 0.8409, 0.1761, 0.6442], ["O", 0.3957, 0.3272, 0.749], ["La", 0.6271, 0.165, 0.9283], ["La", 0.4339, 0.3665, 0.6806], ["O", 0.1907, 0.3523, 0.6418], ["Ta", 0.2879, 0.1191, 0.743], ["La", 0.2958, 0.3533, 0.7941], ["O", 0.2623, 0.1063, 0.7861], ["O", 0.6623, 0.859, 0.6417], ["O", 0.9934, 0.6727, 0.9061], ["Ta", 0.1531, 0.8312, 0.9211], ["O", 0.8225, 0.9005, 0.8677], ["Ta", 0.1372, 0.3492, 0.8625], ["O", 0.5893, 0.6065, 0.7154], ["La", 0.8452, 0.4503, 0.6781], ["Ta", 0.6318, 0.7877, 0.7941], ["O", 0.6621, 0.3362, 0.9652], ["O", 0.4911, 0.4804, 0.9621], ["La", 0.0439, 0.4174, 0.932], ["La", 0.2914, 0.7219, 0.8482], ["O", 0.9143, 0.641, 0.7151], ["O", 0.2762, 0.4782, 0.6959], ["O", 0.6568, 0.3263, 0.6448], ["O", 0.5536, 0.8767, 0.8207], ["La", 0.2727, 0.2268, 0.9386], ["O", 0.5077, 0.5364, 0.6436], ["O", 0.6734, 0.85, 0.9634], ["O", 0.3133, 0.6522, 0.9635], ["La", 0.678, 0.5074, 0.7451], ["O", 0.0444, 0.6319, 0.8325], ["La", 0.3987, 0.6506, 0.7319], ["La", 0.7268, 0.0632, 0.8544], ["O", 0.0322, 0.0252, 0.9638], ["O", 0.0751, 0.2756, 0.7748], ["La", 0.3806, 0.1442, 0.8647], ["O", 0.8635, 0.2611, 0.7065], ["O", 0.3225, 0.1538, 0.6451], ["O", 0.1819, 0.8099, 0.6408], ["La", 0.8511, 0.4674, 0.8634], ["O", 0.8381, 0.9936, 0.7026], ["O", 0.0017, 0.0011, 0.6452], ["O", 0.4603, 0.2441, 0.9112], ["O", 0.9888, 0.5234, 0.9662], ["O", 0.6329, 0.3763, 0.7058], ["O", 0.6905, 0.5431, 0.8755], ["O", 0.4919, 0.7092, 0.874], ["O", 0.68, 0.0038, 0.9042], ["La", 0.865, 0.9665, 0.9259], ["O", 0.2134, 0.483, 0.8258], ["O", 0.5858, 0.888, 0.7626], ["O", 0.1162, 0.9168, 0.7408], ["O", 0.503, 0.8006, 0.693], ["O", 0.3131, 0.8426, 0.9017], ["La", 0.709, 0.5263, 0.9312], ["La", 0.9983, 0.4413, 0.7905], ["O", 0.1265, 0.5573, 0.7472], ["O", 0.3059, 0.9431, 0.8339], ["O", 0.9433, 0.6333, 0.7731], ["La", 0.8515, 0.1038, 0.7508], ["O", 0.2583, 0.2739, 0.8478], ["O", 0.948, 0.2859, 0.8486], ["O", 0.2437, 0.8131, 0.7748], ["La", 0.7336, 0.7685, 0.6788], ["La", 0.0793, 0.846, 0.8018], ["O", 0.4802, 0.9778, 0.6425], ["O", 0.1801, 0.5176, 0.8841], ["O", 0.0332, 0.5068, 0.6431], ["O", 0.1712, 0.8407, 0.9629], ["O", 0.4362, 0.0829, 0.7383], ["Ta", 0.6675, 0.7095, 0.8693], ["O", 0.4917, 0.9853, 0.963], ["O", 0.2215, 0.1533, 0.705], ["La", 0.4837, 0.769, 0.9281], ["O", 0.8421, 0.1776, 0.9608], ["O", 0.6545, 0.6784, 0.8268], ["Ta", 0.0919, 0.712, 0.738], ["O", 0.8428, 0.6941, 0.9645], ["O", 0.8277, 0.8951, 0.7859], ["La", 0.4808, 0.0139, 0.7859], ["O", 0.6188, 0.2035, 0.8576], ["La", 0.6431, 0.0443, 0.679], ["O", 0.7606, 0.2127, 0.7834], ["O", 0.0913, 0.2419, 0.8995], ["O", 0.2109, 0.7631, 0.7033], ["O", 0.5104, 0.6045, 0.7761], ["La", 0.2942, 0.6565, 0.6628], ["O", 0.8427, 0.6672, 0.6457]]}, "structure_after_r2scan": {"lattice_angstrom": [[9.228, 5.328, 0.0], [-9.228, 5.328, 0.0], [0.0, 0.0, 45.191]], "sites_fractional": [["Si", 0.9996, 0.4967, 0.6068], ["Si", 0.1729, 0.8337, 0.6058], ["Si", 0.0011, 0.9995, 0.6079], ["Si", 0.1624, 0.3295, 0.6058], ["Si", 0.3356, 0.6694, 0.5951], ["Si", 0.3295, 0.1637, 0.6071], ["Si", 0.5017, 0.5034, 0.608], ["Si", 0.6685, 0.8367, 0.6071], ["Si", 0.4982, 0.0035, 0.6071], ["Si", 0.6628, 0.3342, 0.608], ["Si", 0.8387, 0.6687, 0.6088], ["Si", 0.8318, 0.167, 0.6084], ["C", 0.1655, 0.6643, 0.5912], ["C", 0.3341, 0.001, 0.5919], ["C", 0.1651, 0.1656, 0.5924], ["C", 0.3335, 0.4998, 0.5924], ["C", 0.5024, 0.8373, 0.5919], ["C", 0.4973, 0.3347, 0.5934], ["C", 0.6695, 0.6687, 0.594], ["C", 0.8345, 0.0016, 0.5935], ["C", 0.6664, 0.1683, 0.5934], ["C", 0.8338, 0.5005, 0.5938], ["C", 0.0033, 0.8337, 0.5934], ["C", 0.9977, 0.3314, 0.5924], ["Si", 0.165, 0.6658, 0.5493], ["Si", 0.3336, 0.0011, 0.5508], ["Si", 0.1655, 0.1656, 0.5511], ["Si", 0.3333, 0.4986, 0.5497], ["Si", 0.5016, 0.8353, 0.5496], ["Si", 0.4999, 0.3336, 0.5515], ["Si", 0.6682, 0.6668, 0.5517], ["Si", 0.8342, 0.0005, 0.5515], ["Si", 0.6667, 0.1676, 0.5516], ["Si", 0.8328, 0.4996, 0.5516], ["Si", 0.0005, 0.8339, 0.5514], ["Si", 0.9981, 0.3317, 0.551], ["C", 0.1667, 0.5, 0.5369], ["C", 0.3333, 0.8333, 0.5369], ["C", 0.1667, 1.0, 0.5369], ["C", 0.3333, 0.3333, 0.5369], ["C", 0.5, 0.6667, 0.5369], ["C", 0.5, 0.1667, 0.5369], ["C", 0.6667, 0.5, 0.5369], ["C", 0.8333, 0.8333, 0.5369], ["C", 0.6667, 1.0, 0.5369], ["C", 0.8333, 0.3333, 0.5369], ["C", 0.0, 0.6667, 0.5369], ["C", 0.0, 0.1667, 0.5369], ["Si", 0.1667, 0.5, 0.495], ["Si", 0.3333, 0.8333, 0.495], ["Si", 0.1667, 1.0, 0.495], ["Si", 0.3333, 0.3333, 0.495], ["Si", 0.5, 0.6667, 0.495], ["Si", 0.5, 0.1667, 0.495], ["Si", 0.6667, 0.5, 0.495], ["Si", 0.8333, 0.8333, 0.495], ["Si", 0.6667, 1.0, 0.495], ["Si", 0.8333, 0.3333, 0.495], ["Si", 0.0, 0.6667, 0.495], ["Si", 0.0, 0.1667, 0.495], ["C", 0.1667, 0.6667, 0.481], ["C", 0.3333, 0.0, 0.481], ["C", 0.1667, 0.1667, 0.481], ["C", 0.3333, 0.5, 0.481], ["C", 0.5, 0.8333, 0.481], ["C", 0.5, 0.3333, 0.481], ["C", 0.6667, 0.6667, 0.481], ["C", 0.8333, 0.0, 0.481], ["C", 0.6667, 0.1667, 0.481], ["C", 0.8333, 0.5, 0.481], ["C", 0.0, 0.8333, 0.481], ["C", 0.0, 0.3333, 0.481], ["Si", 0.1667, 0.6667, 0.4393], ["Si", 0.3333, 0.0, 0.4393], ["Si", 0.1667, 0.1667, 0.4393], ["Si", 0.3333, 0.5, 0.4393], ["Si", 0.5, 0.8333, 0.4393], ["Si", 0.5, 0.3333, 0.4393], ["Si", 0.6667, 0.6667, 0.4393], ["Si", 0.8333, 0.0, 0.4393], ["Si", 0.6667, 0.1667, 0.4393], ["Si", 0.8333, 0.5, 0.4393], ["Si", 0.0, 0.8333, 0.4393], ["Si", 0.0, 0.3333, 0.4393], ["C", 1.0, 0.5, 0.4255], ["C", 0.1667, 0.8333, 0.4255], ["C", 0.0, 0.0, 0.4255], ["C", 0.1667, 0.3333, 0.4255], ["C", 0.3333, 0.6667, 0.4255], ["C", 0.3333, 0.1667, 0.4255], ["C", 0.5, 0.5, 0.4255], ["C", 0.6667, 0.8333, 0.4255], ["C", 0.5, 1.0, 0.4255], ["C", 0.6667, 0.3333, 0.4255], ["C", 0.8333, 0.6667, 0.4255], ["C", 0.8333, 0.1667, 0.4255], ["Si", 1.0, 0.5, 0.3835], ["Si", 0.1667, 0.8333, 0.3835], ["Si", 0.0, 0.0, 0.3835], ["Si", 0.1667, 0.3333, 0.3835], ["Si", 0.3333, 0.6667, 0.3835], ["Si", 0.3333, 0.1667, 0.3835], ["Si", 0.5, 0.5, 0.3835], ["Si", 0.6667, 0.8333, 0.3835], ["Si", 0.5, 1.0, 0.3835], ["Si", 0.6667, 0.3333, 0.3835], ["Si", 0.8333, 0.6667, 0.3835], ["Si", 0.8333, 0.1667, 0.3835], ["C", 0.1667, 0.6667, 0.3696], ["C", 0.3333, 0.0, 0.3696], ["C", 0.1667, 0.1667, 0.3696], ["C", 0.3333, 0.5, 0.3696], ["C", 0.5, 0.8333, 0.3696], ["C", 0.5, 0.3333, 0.3696], ["C", 0.6667, 0.6667, 0.3696], ["C", 0.8333, 0.0, 0.3696], ["C", 0.6667, 0.1667, 0.3696], ["C", 0.8333, 0.5, 0.3696], ["C", 0.0, 0.8333, 0.3696], ["C", 0.0, 0.3333, 0.3696], ["H", 0.1667, 0.6667, 0.3459], ["H", 0.3333, 0.0, 0.3459], ["H", 0.1667, 0.1667, 0.3459], ["H", 0.3333, 0.5, 0.3459], ["H", 0.5, 0.8333, 0.3459], ["H", 0.5, 0.3333, 0.3459], ["H", 0.6667, 0.6667, 0.3459], ["H", 0.8333, 0.0, 0.3459], ["H", 0.6667, 0.1667, 0.3459], ["H", 0.8333, 0.5, 0.3459], ["H", 0.0, 0.8333, 0.3459], ["H", 0.0, 0.3333, 0.3459], ["Si", 0.9952, 0.503, 0.0002], ["Si", 0.1642, 0.8317, 0.0004], ["Si", 0.0028, 0.0004, 0.9996], ["Si", 0.1683, 0.338, 0.9998], ["Si", 0.3271, 0.6631, 0.9989], ["Si", 0.3353, 0.1669, 0.0099], ["Si", 0.499, 0.5005, 0.9972], ["Si", 0.667, 0.834, 0.9989], ["Si", 0.4994, 0.9946, 0.9995], ["Si", 0.6648, 0.3284, 1.0], ["Si", 0.8348, 0.6728, 0.9994], ["Si", 0.8346, 0.1669, 0.9972], ["C", 0.1646, 0.6672, 0.0141], ["C", 0.3332, 0.998, 0.0141], ["C", 0.1677, 0.1689, 0.0141], ["C", 0.3343, 0.5007, 0.0134], ["C", 0.4978, 0.8294, 0.0135], ["C", 0.5011, 0.3352, 0.014], ["C", 0.665, 0.6664, 0.013], ["C", 0.8356, 0.0014, 0.0127], ["C", 0.6667, 0.1633, 0.0132], ["C", 0.8283, 0.5004, 0.0138], ["C", 0.0017, 0.8356, 0.0143], ["C", 0.9994, 0.3346, 0.0129], ["Si", 0.166, 0.6664, 0.0556], ["Si", 0.3334, 0.9987, 0.0568], ["Si", 0.1661, 0.1672, 0.0567], ["Si", 0.334, 0.5011, 0.0551], ["Si", 0.5, 0.8322, 0.0551], ["Si", 0.5011, 0.335, 0.0565], ["Si", 0.6657, 0.6665, 0.0549], ["Si", 0.8332, 0.9999, 0.0548], ["Si", 0.6677, 0.1658, 0.0551], ["Si", 0.8324, 0.5, 0.0553], ["Si", 0.9994, 0.8329, 0.0557], ["Si", 0.9996, 0.3337, 0.055], ["C", 0.1667, 0.5, 0.0695], ["C", 0.3333, 0.8333, 0.0695], ["C", 0.1667, 1.0, 0.0695], ["C", 0.3333, 0.3333, 0.0695], ["C", 0.5, 0.6667, 0.0695], ["C", 0.5, 0.1667, 0.0695], ["C", 0.6667, 0.5, 0.0695], ["C", 0.8333, 0.8333, 0.0695], ["C", 0.6667, 1.0, 0.0695], ["C", 0.8333, 0.3333, 0.0695], ["C", 0.0, 0.6667, 0.0695], ["C", 0.0, 0.1667, 0.0695], ["Si", 0.1667, 0.5, 0.1114], ["Si", 0.3333, 0.8333, 0.1114], ["Si", 0.1667, 1.0, 0.1114], ["Si", 0.3333, 0.3333, 0.1114], ["Si", 0.5, 0.6667, 0.1114], ["Si", 0.5, 0.1667, 0.1114], ["Si", 0.6667, 0.5, 0.1114], ["Si", 0.8333, 0.8333, 0.1114], ["Si", 0.6667, 1.0, 0.1114], ["Si", 0.8333, 0.3333, 0.1114], ["Si", 0.0, 0.6667, 0.1114], ["Si", 0.0, 0.1667, 0.1114], ["C", 0.1667, 0.6667, 0.1254], ["C", 0.3333, 0.0, 0.1254], ["C", 0.1667, 0.1667, 0.1254], ["C", 0.3333, 0.5, 0.1254], ["C", 0.5, 0.8333, 0.1254], ["C", 0.5, 0.3333, 0.1254], ["C", 0.6667, 0.6667, 0.1254], ["C", 0.8333, 0.0, 0.1254], ["C", 0.6667, 0.1667, 0.1254], ["C", 0.8333, 0.5, 0.1254], ["C", 0.0, 0.8333, 0.1254], ["C", 0.0, 0.3333, 0.1254], ["Si", 0.1667, 0.6667, 0.1672], ["Si", 0.3333, 0.0, 0.1672], ["Si", 0.1667, 0.1667, 0.1672], ["Si", 0.3333, 0.5, 0.1672], ["Si", 0.5, 0.8333, 0.1672], ["Si", 0.5, 0.3333, 0.1672], ["Si", 0.6667, 0.6667, 0.1672], ["Si", 0.8333, 0.0, 0.1672], ["Si", 0.6667, 0.1667, 0.1672], ["Si", 0.8333, 0.5, 0.1672], ["Si", 0.0, 0.8333, 0.1672], ["Si", 0.0, 0.3333, 0.1672], ["C", 1.0, 0.5, 0.181], ["C", 0.1667, 0.8333, 0.181], ["C", 0.0, 0.0, 0.181], ["C", 0.1667, 0.3333, 0.181], ["C", 0.3333, 0.6667, 0.181], ["C", 0.3333, 0.1667, 0.181], ["C", 0.5, 0.5, 0.181], ["C", 0.6667, 0.8333, 0.181], ["C", 0.5, 1.0, 0.181], ["C", 0.6667, 0.3333, 0.181], ["C", 0.8333, 0.6667, 0.181], ["C", 0.8333, 0.1667, 0.181], ["Si", 1.0, 0.5, 0.2229], ["Si", 0.1667, 0.8333, 0.2229], ["Si", 0.0, 0.0, 0.2229], ["Si", 0.1667, 0.3333, 0.2229], ["Si", 0.3333, 0.6667, 0.2229], ["Si", 0.3333, 0.1667, 0.2229], ["Si", 0.5, 0.5, 0.2229], ["Si", 0.6667, 0.8333, 0.2229], ["Si", 0.5, 1.0, 0.2229], ["Si", 0.6667, 0.3333, 0.2229], ["Si", 0.8333, 0.6667, 0.2229], ["Si", 0.8333, 0.1667, 0.2229], ["C", 0.1667, 0.6667, 0.2368], ["C", 0.3333, 0.0, 0.2368], ["C", 0.1667, 0.1667, 0.2368], ["C", 0.3333, 0.5, 0.2368], ["C", 0.5, 0.8333, 0.2368], ["C", 0.5, 0.3333, 0.2368], ["C", 0.6667, 0.6667, 0.2368], ["C", 0.8333, 0.0, 0.2368], ["C", 0.6667, 0.1667, 0.2368], ["C", 0.8333, 0.5, 0.2368], ["C", 0.0, 0.8333, 0.2368], ["C", 0.0, 0.3333, 0.2368], ["H", 0.1667, 0.6667, 0.2605], ["H", 0.3333, 0.0, 0.2605], ["H", 0.1667, 0.1667, 0.2605], ["H", 0.3333, 0.5, 0.2605], ["H", 0.5, 0.8333, 0.2605], ["H", 0.5, 0.3333, 0.2605], ["H", 0.6667, 0.6667, 0.2605], ["H", 0.8333, 0.0, 0.2605], ["H", 0.6667, 0.1667, 0.2605], ["H", 0.8333, 0.5, 0.2605], ["H", 0.0, 0.8333, 0.2605], ["H", 0.0, 0.3333, 0.2605], ["La", 0.0238, 0.176, 0.68], ["O", 0.8111, 0.3362, 0.9071], ["O", 0.6828, 0.6922, 0.9129], ["O", 0.1281, 0.9452, 0.9078], ["O", 0.1714, 0.33, 0.9638], ["La", 0.078, 0.8592, 0.6763], ["O", 0.8325, 0.1713, 0.6449], ["O", 0.3775, 0.2577, 0.7491], ["La", 0.6131, 0.1288, 0.9276], ["La", 0.4263, 0.3134, 0.6792], ["O", 0.1679, 0.3398, 0.6414], ["Ta", 0.2679, 0.0516, 0.7407], ["La", 0.2661, 0.2772, 0.7936], ["O", 0.2328, 0.031, 0.7836], ["O", 0.6559, 0.845, 0.6426], ["O", 0.0029, 0.6322, 0.9086], ["Ta", 0.1541, 0.7988, 0.923], ["O", 0.8081, 0.8511, 0.8644], ["Ta", 0.1144, 0.2873, 0.8624], ["O", 0.5556, 0.5365, 0.7142], ["La", 0.8286, 0.3822, 0.6787], ["Ta", 0.6021, 0.7156, 0.7939], ["O", 0.6475, 0.3146, 0.9643], ["O", 0.4973, 0.4857, 0.9614], ["La", 0.0277, 0.3862, 0.9315], ["La", 0.2627, 0.6542, 0.8481], ["O", 0.8865, 0.5816, 0.7128], ["O", 0.2447, 0.4194, 0.696], ["O", 0.6537, 0.3389, 0.6438], ["O", 0.5208, 0.8058, 0.8195], ["La", 0.2512, 0.1915, 0.9373], ["O", 0.4915, 0.5142, 0.6441], ["O", 0.6707, 0.8411, 0.9629], ["O", 0.3079, 0.6491, 0.9631], ["La", 0.6552, 0.4455, 0.7442], ["O", 0.012, 0.5604, 0.8309], ["La", 0.3667, 0.5872, 0.7323], ["La", 0.694, 0.9974, 0.8533], ["O", 0.0306, 0.0181, 0.9639], ["O", 0.0474, 0.2036, 0.7743], ["La", 0.3422, 0.0648, 0.8662], ["O", 0.8369, 0.1882, 0.707], ["O", 0.3174, 0.1512, 0.6426], ["O", 0.1878, 0.8136, 0.641], ["La", 0.8093, 0.393, 0.8599], ["O", 0.8354, 0.9293, 0.7029], ["O", 0.0027, 0.9959, 0.6442], ["O", 0.4267, 0.1832, 0.911], ["O", 0.9837, 0.5122, 0.9647], ["O", 0.6133, 0.304, 0.7055], ["O", 0.6873, 0.5025, 0.8771], ["O", 0.4814, 0.6656, 0.8746], ["O", 0.6718, 0.9644, 0.9042], ["La", 0.8623, 0.932, 0.9249], ["O", 0.1877, 0.4144, 0.826], ["O", 0.5598, 0.8186, 0.7617], ["O", 0.0947, 0.8492, 0.7367], ["O", 0.4766, 0.7417, 0.6924], ["O", 0.3167, 0.8258, 0.9015], ["La", 0.7347, 0.5118, 0.9321], ["La", 0.9673, 0.3682, 0.7894], ["O", 0.0931, 0.4848, 0.7467], ["O", 0.2741, 0.871, 0.8324], ["O", 0.9092, 0.5627, 0.771], ["La", 0.8251, 0.0257, 0.7509], ["O", 0.226, 0.201, 0.8482], ["O", 0.9225, 0.2176, 0.8498], ["O", 0.2139, 0.742, 0.7726], ["La", 0.69, 0.7081, 0.6785], ["La", 0.0494, 0.7739, 0.8009], ["O", 0.4944, 0.9952, 0.6426], ["O", 0.166, 0.4601, 0.8839], ["O", 0.0184, 0.5031, 0.6426], ["O", 0.1741, 0.843, 0.9641], ["O", 0.4137, 0.0105, 0.7362], ["Ta", 0.6553, 0.6617, 0.8692], ["O", 0.4824, 0.9779, 0.9641], ["O", 0.2039, 0.0908, 0.703], ["La", 0.4825, 0.7277, 0.9282], ["O", 0.8375, 0.1712, 0.9608], ["O", 0.6268, 0.6122, 0.8274], ["Ta", 0.0625, 0.6432, 0.737], ["O", 0.8484, 0.6967, 0.9639], ["O", 0.7981, 0.8179, 0.7846], ["La", 0.4519, 0.944, 0.7848], ["O", 0.5895, 0.143, 0.8568], ["La", 0.6187, 0.9933, 0.6807], ["O", 0.7339, 0.1415, 0.7843], ["O", 0.077, 0.1921, 0.9021], ["O", 0.1751, 0.6791, 0.7018], ["O", 0.4773, 0.5335, 0.7762], ["La", 0.2665, 0.5891, 0.662], ["O", 0.8505, 0.6776, 0.6451]]}, "definitions": "The barrier for holes is the channel's valence edge less the insulator's, and that for electrons is the insulator's conduction edge less the channel's. By our own rule, the glass's valence edge passes over one filled level for every 20 anions, which in oxides usually puts it 0.2 to 0.7 eV under the highest, and with nitrogen can put it further. Its conduction edge passes over up to as many empty levels that are spread over fewer than ten atoms.", "run_times": ["r²SCAN and HSE06 on the channel's crystal (8 atoms): 8 s on 16 vCPUs (Intel Xeon).", "melt, quench and vibrations of the glass with PET-MAD, 6 runs (92 atoms): 777 to 932 s each on 4 vCPUs (Intel Xeon).", "r²SCAN relaxation of the glass in the DFT code, 6 runs (92 atoms): 192 to 1,017 s each on 16 vCPUs (AMD EPYC, Intel Xeon).", "levels of the glass in the DFT code, once with HSE06 and twice with dielectric-dependent PBE0, 6 runs (92 atoms): 218 to 322 s each on 16 vCPUs (AMD EPYC).", "melt and quench of the insulator on the channel with PET-MAD, 10 runs (261 atoms): 638 to 2,493 s each on 16 vCPUs (AMD EPYC, Intel Xeon).", "r²SCAN relaxation of the stack in the DFT code, 10 runs (357 atoms): 313 to 777 s each on 16 vCPUs (AMD EPYC, Intel Xeon)."]}